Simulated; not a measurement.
{"formula": "Na2Ga2O2SeS", "space_group": "Pm", "property": "electric field gradients and quadrupole couplings", "method": {"name": "r²SCAN", "program": "dft", "known_error": "In our tests on 74 crystals, 83 quadrupole couplings of various elements lay typically 10% from the measured ones, and within 25% four times in five, though small ones can be far off."}, "notes": ["The gradients are for atoms at rest. Vzz is the tensor's principal value of largest size. A coupling is the size of eQVzz/h, for the isotope's tabulated quadrupole moment Q (Stone, IAEA, INDC(NDS)-0833, 2021). A site's number counts its element's sites in the structure's order.", "The remaining notes are on the crystal's structure and ground state.", "The gap in r²SCAN is typically 20 to 30% too narrow, by our tests."], "caution": "Some of these results are doubtful; see the notes after them.", "values": {"sites": {"Na1": {"Vzz_1e21_V_per_m2": 0.53, "asymmetry": 0.6, "isotope": "23Na", "quadrupole_coupling_size_MHz": 1.34, "highest_NQR_line_MHz": 0.708}, "Na2": {"Vzz_1e21_V_per_m2": -0.56, "asymmetry": 0.34, "isotope": "23Na", "quadrupole_coupling_size_MHz": 1.42, "highest_NQR_line_MHz": 0.723}, "Ga1": {"Vzz_1e21_V_per_m2": -5.7, "asymmetry": 0.48, "Vzz_axis": "at 25° to its shortest bond (to O)", "isotope": "69Ga", "quadrupole_coupling_size_MHz": 23.6, "highest_NQR_line_MHz": 12.2}, "Ga2": {"Vzz_1e21_V_per_m2": -5.5, "asymmetry": 0.0, "Vzz_axis": "at 25° to its shortest bond (to O)", "isotope": "69Ga", "quadrupole_coupling_size_MHz": 22.7, "highest_NQR_line_MHz": 11.4}, "O1": {"Vzz_1e21_V_per_m2": 8.47, "asymmetry": 0.72, "isotope": "17O", "quadrupole_coupling_size_MHz": 5.24, "highest_NQR_line_MHz": 1.45}, "O2": {"Vzz_1e21_V_per_m2": 8.51, "asymmetry": 0.69, "isotope": "17O", "quadrupole_coupling_size_MHz": 5.27, "highest_NQR_line_MHz": 1.47}, "Se": {"Vzz_1e21_V_per_m2": -21.7, "asymmetry": 0.5}, "S": {"Vzz_1e21_V_per_m2": -9.86, "asymmetry": 0.9, "isotope": "33S", "quadrupole_coupling_size_MHz": 16.5, "highest_NQR_line_MHz": 9.33}}}, "structure": {"cell": {"a": 5.647, "b": 3.734, "c": 7.25, "beta": 90.12}, "sites": [["Na", "1a", 0, 0, 0], ["Na", "1a", 0.4884, 0, 0.5726], ["Ga", "1b", 0.0819, 0.5, 0.3967], ["Ga", "1b", 0.581, 0.5, 0.1628], ["O", "1b", 0.4102, 0.5, 0.3783], ["O", "1b", 0.9106, 0.5, 0.1816], ["Se", "1a", 0.9819, 0, 0.5898], ["S", "1a", 0.4911, 0, 0.9889]], "relaxed_in": "r²SCAN", "starting_structure": "a calculated one from the Open Quantum Materials Database"}, "ground_state": {"method": "r²SCAN", "program": "dft", "energy_above_hull_meV_per_atom": 9, "magnetic_order": "none"}, "notes_on_the_results": {"notes": ["By Löwdin's projections, Ga1's p orbital along the axis of Vzz holds 0.46 electrons, and the two across it 0.52 each on average; Ga2's p orbital along the axis of Vzz holds 0.46 electrons, and the two across it 0.51 each on average. These counts move charge from anions to cations, so they compare only between sites with like neighbours, and to about 0.03 electron. In our tests an imbalance of under 0.2 electron followed the gradient poorly.", "Where the asymmetry is near 1, Vzz's sign and axis say little."]}, "run_times": {"this_property": ["r²SCAN single point with electric field gradients (8 atoms, 240 k-points): 21 s on 4 vCPUs (Intel Xeon).", "r²SCAN single point (8 atoms, 240 k-points): 29 s on 4 vCPUs (Intel Xeon).", "Together these used 3.3 vCPU-minutes."]}}